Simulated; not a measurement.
{"formula": "Cr2S2ICl", "space_group": "Pmm2", "property": "band gap", "method": {"name": "HSE06, without phonons or spin–orbit coupling, but for the values that name the coupling", "program": "dft", "known_error": "In our tests on 44 magnetic insulators of 3d metals, HSE06 missed the measured gap, mostly an edge of absorption, by 0.7 eV on average, and was usually too wide."}, "notes": ["The least direct gap is taken within one spin.", "That is with the moments along c, and is only an estimate, since a magnet's band edges may be other states in the two methods.", "Coordinates of k are in the reciprocal axes of the conventional cell.", "The remaining notes are on the crystal's structure and ground state.", "r²SCAN+rVV10 can choose the wrong magnetic order, or give one to a crystal that really has none."], "caution": "The crystal's structure or ground state is in some doubt; see the notes after the results.", "values": {"band_gap_eV": 1.4, "gap_type": "indirect, but nearly direct", "valence_top_at": "Γ", "conduction_bottom_at": "zone-boundary point k = (0.5, 0, 0)", "least_direct_gap_eV": 1.43, "least_direct_gap_at": "Γ", "band_gap_with_spin_orbit_eV": 1.29}, "structure": {"cell": {"a": 3.562, "b": 4.737, "c": 8.099}, "sites": [["Cr", "1a", 0, 0, 0], ["Cr", "1d", 0.5, 0.5, 0.2487], ["S", "1b", 0, 0.5, 0.0509], ["S", "1c", 0.5, 0, 0.1986], ["I", "1b", 0, 0.5, 0.496], ["Cl", "1c", 0.5, 0, 0.8025]], "relaxed_in": "r²SCAN+rVV10", "starting_structure": "a calculated one, made by putting other elements into a structure from the Materials Project or the Crystallography Open Database and relaxing it with the learned potential PET-OMat"}, "ground_state": {"method": "r²SCAN+rVV10", "program": "dft", "energy_above_hull_meV_per_atom": 16, "band_gap_eV": 0.81, "band_gap_with_spin_orbit_eV": 0.71, "magnetic_order": "ferromagnetic", "kind_of_order_is_decided_in_this_method": false}, "notes_on_the_results": {"notes": ["Both edges belong to the majority spin.", "The gap with spin–orbit coupling is HSE06's, less the 0.11 eV that the coupling takes from the gap in r²SCAN+rVV10 on this structure.", "The remaining notes are on the crystal's structure and ground state.", "The magnetic order is undecided, since the lowest states are too close to rank with confidence."]}, "run_times": {"this_property": ["HSE06 single point with band energies (6 atoms, 64 k-points, bands at 3 k-points, spin-polarised): 29 s on 16 vCPUs (Intel Xeon)."]}}